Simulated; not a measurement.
{"series": "The size of Hf on a site of Al in metals", "what_changes": "the host", "about": "These values are gathered from the members' own records, and the series may have further members that aren't given here. A pair of members is compared in the methods that have both. The methods disagree on it if two put it in opposite orders, each by more than any stated margin, and it's otherwise too close to tell if one is within that margin. Signs are counted likewise. A percentage is null where the mean size is within the margin. Agreement between methods doesn't show that they're right.", "quantities": [{"quantity": "the relaxation volume, in Å³", "methods_and_checks": ["Plane-wave PAW DFT, from supercells' stresses, with each method on its own lattice. On about 4×4×4 k-points the main method (PBEsol, or RPBE in Fe, Co and Ni) missed 63 measured volumes of solutes and vacancies in elemental metals by just over 25% of their mean size on average, with every clear sign right, which narrowly fails a mark that was set beforehand. It was worst in iron and for both vacancies that were checked, whose contractions came out about twice the measured ones. No compound was checked. The series' departures from straight lines depend on the k-mesh, and are unsure."], "members": [{"member": "B2 NiAl", "PBEsol": 8.8, "r²SCAN": 9.3, "RPBE": 9.7}, {"member": "B2 RuAl", "PBEsol": 7.3, "r²SCAN": 7.7, "RPBE": 8.0}, {"member": "L1₂ Al3Sc", "PBEsol": 11.3, "r²SCAN": 11.9, "RPBE": 12.7}, {"member": "θ-phase CuAl2", "PBEsol": 4.6, "r²SCAN": 6.2, "RPBE": 5.3}], "agreement": {"margin": 0.7, "all methods": {"on_each_member's_sign": {"agree": 4, "disagree": 0}, "on_each_pair's_order": {"agree": 6, "disagree": 0}}, "r²SCAN against PBEsol": {"on_each_member's_sign": {"agree": 4, "disagree": 0}, "on_each_pair's_order": {"agree": 6, "disagree": 0}, "mean_difference": 0.775, "mean_absolute_difference_as_percent_of_the_mean_size": 9.7, "mean_absolute_difference_in_changes_between_members_as_percent_of_their_mean_size": 17.1}, "RPBE against PBEsol": {"on_each_member's_sign": {"agree": 4, "disagree": 0}, "on_each_pair's_order": {"agree": 6, "disagree": 0}, "mean_difference": 0.925, "mean_absolute_difference_as_percent_of_the_mean_size": 11.6, "mean_absolute_difference_in_changes_between_members_as_percent_of_their_mean_size": 10.6}}}]}